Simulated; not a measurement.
{"formula": "Rb2Si2O5", "space_group": "C2/c", "property": "Bader charges", "method": {"name": "r²SCAN, with Bader's analysis of the density", "program": "our DFT code", "known_error": "In our tests on over 100 crystals, our DFT code's and VASP's mean charges of an element differed by 0.01 e in the median, and by about 0.3 e at most, in perchlorates, where our DFT code's match a calculation with all the electrons."}, "notes": ["Sites are numbered by element in the order of the structure's list, and are given only where an element's atoms differ by 0.05 e or more.", "A Bader charge is not an oxidation state: in a salt it's usually smaller, and in an alloy it also counts how the atoms share the space.", "Our own script averages the atoms' charges, and gives any maximum of the density on a bond between two like atoms of a non-metal or metalloid to those atoms.", "The remaining notes are on the crystal's structure and ground state.", "The gap in r²SCAN is typically 20 to 30% too narrow, by our tests."], "caution": "The crystal's structure or ground state is in some doubt; see the notes after the results.", "structure": {"cell": {"a": 10.142, "b": 8.417, "c": 14.752, "beta": 89.79}, "sites": [["Rb", "8f", 0.0799, 0.1132, 0.1038], ["Rb", "8f", 0.1512, 0.4004, 0.5727], ["Si", "8f", 0.1142, 0.2056, 0.8191], ["Si", "8f", 0.1394, 0.4122, 0.2941], ["O", "4e", 0, 0.3482, 0.25], ["O", "4e", 0, 0.8632, 0.25], ["O", "8f", 0.0814, 0.1684, 0.9211], ["O", "8f", 0.1307, 0.3943, 0.7959], ["O", "8f", 0.1683, 0.3349, 0.3888], ["O", "8f", 0.2466, 0.3767, 0.2127]], "relaxed_in": "r²SCAN", "starting_structure": "a calculated one from the Materials Project"}, "values": {"mean_charges_e": {"Rb": 0.88, "Si": 3.33, "O": -1.68}, "charges_of_unlike_sites_e": {"O1": -1.71, "O2": -1.71, "O3": -1.64, "O4": -1.71, "O5": -1.64, "O6": -1.71}, "mean_basin_volumes_Å3": {"Rb": 28.1, "Si": 2.8, "O": 18.9}}, "ground_state": {"method": "r²SCAN", "program": "our DFT code", "energy_above_hull_meV_per_atom": 10, "magnetic_order": "none"}, "notes_on_the_results": {"notes": ["The remaining notes are on the crystal's structure and ground state.", "The crystal's relaxation moved far from the starting structure.", "The crystal lies 10 meV per atom above another structure of this formula, one built by analogy with a form of Cs₂Si₂O₅, in space group P2_1/c."]}, "run_times": {"this_property": ["Our DFT code, r²SCAN single point with Bader charges (36 atoms, 75 k-points): 27 s on 16 vCPUs (AMD EPYC)."]}}